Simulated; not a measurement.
{"formula": "Ca4Mn2O7", "space_group": "Cmce", "property": "band gap and magnetic moments under pressure", "method": {"name": "r²SCAN+U (U = 1.7 eV on Mn), from cells of slightly less and more volume with the shape and atoms relaxed, at 0 K", "program": "dft", "known_error": "In our tests of r²SCAN on nine mostly stiff crystals without moments, the gap's dE/d ln V was on average 1.0 eV from the measured one and its dE/dP 7 meV per GPa, though a soft crystal's error per GPa can be many times that, and those tests say nothing of a magnet's slopes."}, "notes": ["The remaining notes are on the crystal's structure and ground state.", "In our tests on oxides, the gap in r²SCAN with a U missed measured ones by 0.5 eV on average, and was about as often too wide as too narrow.", "r²SCAN+U can choose the wrong magnetic order, or give one to a crystal that really has none."], "caution": "Some of these results are doubtful; see the notes after them.", "values": {"gap_slope_with_pressure_meV_per_GPa": -1.1, "gap_slope_with_log_volume_eV": 0.13, "least_direct_gap_slope_with_log_volume_eV": -0.39, "log_moment_slope_with_log_volume": 0.28, "hydrostatic_bulk_modulus_GPa": 113}, "structure": {"cell": {"a": 12.224, "b": 5.266, "c": 10.055}, "sites": [["Ca", "16g", 0.1516, 0.2128, 0.1246], ["Mn", "8f", 0, 0.2297, 0.376], ["O", "4a", 0, 0, 0], ["O", "8f", 0, 0.0853, 0.6998], ["O", "16g", 0.1604, 0.2297, 0.3809]], "relaxed_in": "r²SCAN+U (U = 1.7 eV on Mn)", "starting_structure": "a calculated one from the Materials Project"}, "ground_state": {"method": "r²SCAN+U", "program": "dft", "energy_above_hull_meV_per_atom": 28, "band_gap_eV": 2.34, "magnetic_order": "antiferromagnetic"}, "notes_on_the_results": {"notes": ["With 2% less and more volume (steps of 0.02 in ln V), and the shape and atoms relaxed, in the same magnetic order, the pressure changes by +2.35 and −2.16 GPa, which is a bulk modulus of 113 GPa. Each 1% of volume changes a by 0.15%, b by 0.50% and c by 0.35%.", "The r²SCAN+U gap changes by −3 meV when squeezed and by +2 meV when stretched, so dE/d ln V is 0.13 eV and dE/dP is −1.1 meV per GPa.", "The least direct gap changes by +8 meV when squeezed and by −8 meV when stretched, so its dE/d ln V is −0.39 eV and its dE/dP is 3.5 meV per GPa.", "The integral of the spin density's size, which is 0.62 μB per atom, changes by −0.56% when squeezed and by +0.55% when stretched, so d ln m/d ln V is 0.28.", "A slope of under 1 eV in the volume is within the method's error, so even its sign is unsure."]}, "run_times": {"this_property": ["r²SCAN+U relaxation in a fixed cell, 8 runs (26 atoms, 108 k-points, spin-polarised): from 45 s (2 steps) to 97 s (5 steps) on 16 vCPUs (AMD EPYC), summing to 9.0 min.", "r²SCAN+U single point with band energies, 3 runs (26 atoms, 108 k-points, bands at 47 k-points, spin-polarised): 55 to 65 s each on 16 vCPUs (AMD EPYC), summing to 3.0 min.", "Together these used 3.2 vCPU-hours."]}}